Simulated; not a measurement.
{"formula": "Y6MnTe2", "space_group": "P-62m", "property": "orbital make-up of the electronic states", "method": {"name": "r²SCAN+rVV10, with Löwdin's projections of the states", "program": "our DFT code", "known_error": "In our tests on 61 crystals, our DFT code and VASP agreed within 0.05 eV on a centre and 1 point on a share nine times in ten, but another choice of orbitals often changes a share by 10 to 60% of itself, and typically moves a centre by 0.1 eV, or by 0.3 for an early metal's d and 0.7 for a metal's p."}, "notes": ["Our DFT code projects the states on free atoms' orbitals, made orthogonal by Löwdin's method, and our own script averages over energy, so counts and shares are approximate.", "A shell's centre is the mean energy of the middle 80% of its filled states, over all its element's atoms, and its marks are the means around their 10% and 90% points. Its count includes its share of the bonds, so a formally empty shell has one too.", "Energies are from the Fermi level, and states are counted down to −12 eV, or −17 for Y 4d, Te 5s and Te 5p. A shell may have gaps between its marks, so its centre is a mean and needn't be a level. Weight in a distant band can pull a mark far out, and the centre too.", "Densities of states are of both spins, and are converged to about 5%, except beside narrow peaks and in dips. Those at the Fermi level are averaged over about 0.1 eV, so beside a steep edge they take in its tail.", "The rest of the states lies in shells that aren't named, such as most elements' outer s, or in no orbital, as between the atoms. Most metals' empty p shells aren't projected on, so their neighbours' counts and shares take in part of that weight.", "The d shell of Y is wide enough to take in part of the neighbours' states, so its weight in the filled states and at the Fermi level can be too high.", "These states are calculated without spin–orbit coupling, which would split Te 5p.", "The remaining notes are on the crystal's structure and ground state.", "r²SCAN+rVV10 can give a metal moments that are too large, or that the real one lacks, and can choose the wrong order."], "structure": {"cell": {"a": 8.266, "c": 4.18}, "sites": [["Y", "3f", 0.3978, 0, 0], ["Y", "3g", 0.758, 0, 0.5], ["Mn", "1a", 0, 0, 0], ["Te", "2d", "1/3", "2/3", 0.5]], "relaxed_in": "r²SCAN+rVV10", "starting_structure": "a calculated one, made by putting other elements into a structure from the Materials Project or the Crystallography Open Database and relaxing it with the learned potential PET-OMat"}, "values": {"filled_shells": {"Y 4d": {"electrons_per_atom": 2.2, "centre_eV": -1.59, "lower_mark_eV": -5.2, "upper_mark_eV": -0.3}, "Mn 3d": {"electrons_per_atom": 5.6, "centre_eV": -2.87, "lower_mark_eV": -3.2, "upper_mark_eV": -1.0}, "Te 5s": {"electrons_per_atom": 1.6, "centre_eV": -12.67, "lower_mark_eV": -12.9, "upper_mark_eV": -11.9}, "Te 5p": {"electrons_per_atom": 4.4, "centre_eV": -4.5, "lower_mark_eV": -5.4, "upper_mark_eV": -2.9}}, "states_at_the_fermi_level_per_eV_per_atom": 0.54, "mean_states_per_eV_per_atom_in_ranges_from_the_fermi_level": {"−1.5 to 0 eV": 0.86, "−0.3 to 0 eV": 0.63, "0 to 0.3 eV": 0.85, "0 to 1.5 eV": 0.93}, "shares_at_the_fermi_level_percent": {"Y 4d": 81, "Mn 3d": 5, "Te 5p": 2, "the rest": 12}, "states_at_the_fermi_level_per_eV_per_atom_of_its_element": {"Y 4d": 0.66, "Mn 3d": 0.23, "Te 5s": 0.006, "Te 5p": 0.039}}, "ground_state": {"method": "r²SCAN+rVV10", "program": "our DFT code", "energy_above_hull_meV_per_atom": 5, "magnetic_order": "ferrimagnetic"}, "notes_on_the_results": {"notes": ["Within 1.5 eV of the Fermi level the density of states, per eV and atom and averaged over about 0.1 eV, is highest (1.23) at −0.70 eV. It stays above half of that from −1.43 to −0.18 eV. Within 1.5 eV of the Fermi level it is lowest (0.52) at −0.05 eV."]}, "run_times": {"this_property": ["Our DFT code, r²SCAN+rVV10 single point with density of states (9 atoms, 225 k-points, 1,296-point k-mesh for the density of states, spin-polarised): 66 s on 16 vCPUs (AMD EPYC)."]}}